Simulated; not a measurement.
{"formula": "SnSO4", "space_group": "Pnma", "property": "pair of antisites", "of": {"defect": "O and S on each other's sites", "charge": 0}, "method": {"name": "r²SCAN+rVV10 supercell, relaxed in a fixed cell", "program": "dft", "known_error": "It wasn't checked against measurement; in our tests larger cells changed it by up to 0.52 eV, and may change it by more where the two atoms aren't neighbours or leave their sites."}, "notes": ["Only the neutral defect was calculated, though in a crystal with a gap a charged one may cost less.", "An element's sites are numbered in the order in which the structure lists them.", "The values leave out spin–orbit coupling.", "The remaining notes are on the crystal's structure and ground state.", "The gap in r²SCAN+rVV10 is typically 20 to 30% too narrow, by our tests."], "values": {"energy_to_exchange_two_nearby_atoms_eV": null}, "structure": {"cell": {"a": 8.75, "b": 5.339, "c": 7.093}, "sites": [["Sn", "4c", 0.2153, 0.25, 0.2167], ["S", "4c", 0.0775, 0.25, 0.6767], ["O", "4c", 0.2014, 0.25, 0.5317], ["O", "4c", 0.4244, 0.25, 0.9036], ["O", "8d", 0.1002, 0.0229, 0.7963]], "relaxed_in": "r²SCAN+rVV10", "starting_structure": "a calculated one from the Materials Project"}, "ground_state": {"method": "r²SCAN+rVV10", "program": "dft", "energy_above_hull_meV_per_atom": 54, "magnetic_order": "none"}, "notes_on_the_results": {"notes": ["Its energy isn't settled. Of the 56 atoms over 5.1 Å away, it moves 3 by more than the 0.5 Å that is allowed. The largest such move is O's 0.61 Å, so the supercell may be too small for it, or the crystal unstable. In a supercell of 96 atoms that repeats every 11.3 Å, the calculation gave 8.90 eV for the exchange of O2–S (1.46 Å). A lone swap's energy in this crystal may be very different, so nothing here counts as a value. A learned potential (PET-OMat) gave DFT its first guess.", "The remaining notes are on the crystal's structure and ground state.", "The crystal's relaxation began in space group P2_1/c with 24 atoms in the primitive cell, and ended within 0.03 Å of the higher symmetry of space group Pnma."]}, "run_times": {"this_property": ["The learned potential PET-OMat, relaxations of a supercell with an antisite pair (96 atoms, 4 defect positions): 3.2 min on 16 vCPUs (AMD EPYC).", "r²SCAN+rVV10 relaxation in a fixed cell, 2 runs (96 atoms, 9 k-points): 79 s (7 steps) and 5.4 min (19 steps) on 16 vCPUs (Intel Xeon).", "r²SCAN+rVV10 single point, 4 runs: from 14 s (24 atoms, 64 k-points) to 1.8 min (96 atoms, 9 k-points, spin-polarised) on 16 vCPUs (Intel Xeon), summing to 4.2 min.", "r²SCAN+rVV10 single point (24 atoms, 36 k-points): 14 s on 4 vCPUs (Intel Xeon).", "Together these used 3.8 vCPU-hours.", "Its runs, timed or not, include those on the perfect crystal."]}}